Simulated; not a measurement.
{"formula": "RhPd6Ag", "space_group": "C2/m", "property": "band gap", "method": {"name": "HSE06, without phonons or spin–orbit coupling", "program": "dft", "known_error": "In our tests HSE06 closed several narrow gaps, of up to 0.3 eV, and an optical one of 0.75 eV. A zero can also be false where the real crystal has a lower symmetry."}, "notes": ["The remaining notes are on the crystal's structure and ground state.", "r²SCAN can give a metal moments that are too large, or that the real one lacks, and can choose the wrong order."], "caution": "The crystal's structure or ground state is in some doubt; see the notes after the results.", "structure": {"cell": {"a": 8.79, "b": 3.918, "c": 7.848, "beta": 116.43}, "sites": [["Rh", "2a", 0, 0, 0], ["Pd", "4i", 0.2489, 0, 0.3717], ["Pd", "4i", 0.2504, 0, 0.8785], ["Pd", "4i", 0.4979, 0, 0.7559], ["Ag", "2c", 0, 0, 0.5]], "relaxed_in": "r²SCAN", "starting_structure": "a calculated one from the Alexandria database"}, "values": {"band_gap_eV": 0.0}, "ground_state": {"method": "r²SCAN", "program": "dft", "energy_above_hull_meV_per_atom": 44, "band_gap_eV": 0.0, "magnetic_order": "ferromagnetic"}, "notes_on_the_results": {"notes": ["Neither spin has a gap at the Fermi level in HSE06.", "The remaining notes are on the crystal's structure and ground state.", "The ground state leaves out spin–orbit coupling, which is strong on Rh, and can change or remove the moments, and with them the order and any gap."]}, "run_times": {"this_property": ["HSE06 single point with band energies (8 atoms, 144 k-points, bands at 13 k-points, spin-polarised): 2.4 min on 16 vCPUs (Intel Xeon).", "HSE06 single point (8 atoms, 144 k-points, spin-polarised): 41 s on 16 vCPUs (AMD EPYC).", "Together these used 49 vCPU-minutes."]}}